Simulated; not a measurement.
{"formula": "Mg4Au3Zn", "space_group": "P4/mmm", "property": "electric field gradients and quadrupole couplings", "method": {"name": "r²SCAN", "program": "dft", "known_error": "These runs use's own PAW data, which differ from the ground state's."}, "notes": ["The gradients are for atoms at rest. Vzz is the tensor's principal value of largest size. A coupling is the size of eQVzz/h, for the isotope's tabulated quadrupole moment Q (Stone, IAEA, INDC(NDS)-0833, 2021). A site's number counts its element's sites in the structure's order.", "Spin–orbit coupling is left out, which can move the gradients at and beside Au. In our tests it moved some heavy elements' by next to nothing, and Bi's in Bi₂Se₃ by over half."], "caution": "Some of these results are doubtful; see the notes after them.", "values": {"sites": {"Mg1": {"Vzz_1e21_V_per_m2": -0.02}, "Mg2": {"Vzz_1e21_V_per_m2": -0.03}, "Au1": {"Vzz_1e21_V_per_m2": -1.3, "asymmetry": 0.0, "Vzz_axis": "along c", "isotope": "197Au", "quadrupole_coupling_size_MHz": 17.2, "highest_NQR_line_MHz": 8.58}, "Au2": {"Vzz_1e21_V_per_m2": -1.46, "asymmetry": 0.0, "Vzz_axis": "along c", "isotope": "197Au", "quadrupole_coupling_size_MHz": 19.4, "highest_NQR_line_MHz": 9.68}, "Zn": {"Vzz_1e21_V_per_m2": null}}}, "structure": {"cell": {"a": 3.29, "c": 12.876}, "sites": [["Mg", "2g", 0, 0, 0.1254], ["Mg", "2g", 0, 0, 0.373], ["Au", "1c", 0.5, 0.5, 0], ["Au", "2h", 0.5, 0.5, 0.2529], ["Zn", "1d", 0.5, 0.5, 0.5]], "relaxed_in": "r²SCAN", "starting_structure": "a calculated one from the Alexandria database"}, "ground_state": {"method": "r²SCAN", "program": "dft", "energy_above_hull_meV_per_atom": 29, "magnetic_order": "none"}, "notes_on_the_results": {"notes": ["In 10²¹ V/m², Vzz comes out as +0.18 (asymmetry 0.00) at Zn. That isn't given as a value, since it changes much with the k-points.", "At Au1, a coarser mesh of k-points changes the gradient by 5%.", "At Au2, a coarser mesh of k-points changes the gradient by 7%.", "By Löwdin's projections in the DFT code, Au1's d orbitals hold 9.83 electrons, and dxy + dx²−y² − (dxz + dyz)/2 − dz² is 0.00, with z along the axis of Vzz; Au2's d orbitals hold 9.83 electrons, and dxy + dx²−y² − (dxz + dyz)/2 − dz² is 0.00, with z along the axis of Vzz. These counts move charge from anions to cations, so they compare only between sites with like neighbours, and to about 0.03 electron. A positive imbalance makes Vzz more positive, but uneven p orbitals, which aren't counted, often outweigh it.", "The gradient at Au1 and Au2 is less sure than the known error says. Those of linear gold(I) were 11 to 38% too small, and those of square-planar gold(III) up to 1.9 mm/s off, most of all where the measured one is near zero.", "At Mg1 and Mg2, a coarser mesh of k-points may change the gradient by up to a quarter, or by 0.04 × 10²¹ V/m² where it is small.", "At Mg1 the asymmetry comes out as 0.00, and 25Mg's coupling and highest NQR line as 0.085 and 0.025 MHz. Only Vzz is given as a value, and it shows only that the gradient is near zero, since in a metal so small a one may be mostly the k-mesh's noise.", "At Mg2 the asymmetry comes out as 0.00, and 25Mg's coupling and highest NQR line as 0.161 and 0.048 MHz. Only Vzz is given as a value, and it shows only that the gradient is near zero, since in a metal so small a one may be mostly the k-mesh's noise."]}, "run_times": {"this_property": ["r²SCAN single point with electric field gradients (8 atoms, 2,888 k-points): 37 s on 4 vCPUs (Intel Xeon).", "r²SCAN single point with electric field gradients on a coarser k-mesh as a check (8 atoms, 1,350 k-points): 41 s on 4 vCPUs (Intel Xeon).", "r²SCAN single point (8 atoms, 676 k-points): 20 s on 4 vCPUs (AMD EPYC).", "Together these used 6.5 vCPU-minutes."]}}